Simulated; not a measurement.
{"formula": "Li6Eu2P5", "space_group": "I4/mmm", "property": "orbital make-up of the electronic states", "method": {"name": "r²SCAN, with Löwdin's projections of the states", "program": "our DFT code", "known_error": "In our tests on 61 crystals, our DFT code and VASP agreed within 0.05 eV on a centre and 1 point on a share nine times in ten, but another choice of orbitals often changes a share by 10 to 60% of itself, and typically moves a centre by 0.1 eV, or by 0.3 for an early metal's d and 0.7 for a metal's p."}, "notes": ["Our DFT code projects the states on free atoms' orbitals, made orthogonal by Löwdin's method, and our own script averages over energy, so counts and shares are approximate.", "A shell's centre is the mean energy of the middle 80% of its filled states, over all its element's atoms, and its marks are the means around their 10% and 90% points. Its count includes its share of the bonds, so a formally empty shell has one too.", "Energies are from the Fermi level, and states are counted down to −12 eV, or −17 for Eu 5d and P 3p. A shell may have gaps between its marks, so its centre is a mean and needn't be a level. Weight in a distant band can pull a mark far out, and the centre too.", "Densities of states are of both spins, and are converged to about 5%, except beside narrow peaks and in dips. Those at the Fermi level are averaged over about 0.1 eV, so beside a steep edge they take in its tail.", "The rest of the states lies in shells that aren't named, such as most elements' outer s, or in no orbital, as between the atoms. Most metals' empty p shells aren't projected on, so their neighbours' counts and shares take in part of that weight.", "The d shell of Eu is wide enough to take in part of the neighbours' states, so its weight in the filled states and at the Fermi level can be too high.", "These states are calculated without spin–orbit coupling, which would split Eu 4f.", "The remaining notes are on the crystal's structure and ground state.", "r²SCAN puts Eu's filled 4f levels too high, which narrows the gap of a compound of divalent Eu or closes it, and its volume can be 5% too small. It also binds trivalent Eu too weakly, by about 0.6 eV for each Eu atom beyond its usual error, in our test against measurement.", "r²SCAN can choose the wrong magnetic order in a metal."], "caution": "The crystal's structure or ground state is in some doubt; see the notes after the results.", "values": {"filled_shells": {"Eu 5d": {"electrons_per_atom": 1.7, "centre_eV": null, "lower_mark_eV": null, "upper_mark_eV": -0.8}, "Eu 4f": {"electrons_per_atom": 6.8, "centre_eV": -0.52, "lower_mark_eV": -0.7, "upper_mark_eV": -0.3}, "P 3p": {"electrons_per_atom": 4.1, "centre_eV": -2.58, "lower_mark_eV": -4.8, "upper_mark_eV": -0.8}}, "states_at_the_fermi_level_per_eV_per_atom": 0.28, "mean_states_per_eV_per_atom_in_ranges_from_the_fermi_level": {"−1.5 to 0 eV": 1.03, "−0.3 to 0 eV": 0.5, "0 to 0.3 eV": 0.19, "0 to 1.5 eV": 0.13}, "shares_at_the_fermi_level_percent": {"Eu 4f": 55, "P 3p": 35, "Eu 5d": 7, "the rest": 3}, "states_at_the_fermi_level_per_eV_per_atom_of_its_element": {"Eu 5d": 0.12, "Eu 4f": 0.98, "P 3p": 0.25}}, "structure": {"cell": {"a": 4.134, "c": 26.373}, "sites": [["Li", "4d", 0, 0.5, 0.25], ["Li", "8g", 0, 0.5, 0.0489], ["Eu", "4e", 0, 0, 0.1446], ["P", "2a", 0, 0, 0], ["P", "4e", 0, 0, 0.3057], ["P", "4e", 0, 0, 0.3899]], "relaxed_in": "r²SCAN", "starting_structure": "a guess, made by putting other elements into another crystal's structure, and relaxing or resizing it with learned potentials"}, "ground_state": {"method": "r²SCAN", "program": "our DFT code", "energy_above_hull_meV_per_atom": 0, "magnetic_order": "ferromagnetic", "kind_of_order_is_decided_in_this_method": false}, "notes_on_the_results": {"notes": ["Part of Eu 5d lies far down, among the s bands, which pull its lower mark down to −10.5 eV, and can pull its centre too, which comes out at −3.49 eV, so neither is given as a value.", "Within 1.5 eV of the Fermi level the density of states, per eV and atom and averaged over about 0.1 eV, is highest (2.74) at −0.60 eV. It stays above half of that from −0.72 to −0.33 eV. Within 1.5 eV of the Fermi level it is lowest (0.030) at +0.70 eV.", "The remaining notes are on the crystal's structure and ground state.", "The magnetic order is undecided, since the lowest states are too close to rank with confidence."]}, "run_times": {"this_property": ["Our DFT code, r²SCAN single point with density of states (13 atoms, 9×9×9 k-mesh, 16×16×16 k-mesh for the density of states, spin-polarised): 98 s on 16 vCPUs (Intel Xeon)."]}}